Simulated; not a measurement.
{"formula": "TaNbMo6", "space_group": "P4/mmm", "property": "optical response and colour of a metal", "method": {"name": "r²SCAN", "program": "dft", "known_error": "In our tests on 21 metals, its reflectance near 633 nm missed the measured one by 4 percentage points in the median, but by 19 to 28 in copper, TiN and AuAl₂, and in an earlier test by 38 in VN."}, "notes": ["The spectrum is that of independent particles, without local fields or spin–orbit coupling. The free electrons' damping isn't calculated, but taken as 0.1 eV. The transitions between bands are smeared by 0.1 eV, and their lifetimes, which would smooth peaks and dips, are left out.", "A reflectance is a flat surface's at normal incidence, and the colour is that of its mirror reflection in daylight. They and ε are means over polarisations. The film is free-standing and has that mean ε, and the sunlight is AM1.5G. The sphere is far smaller than the wavelength, and a value for a range is a mean over photon energy.", "The lowest plasmon is taken as the first energy at which ε₁ rises through zero with an ε₂ under 2, or under 5 if that zero is sharp. The strongest peak of energy loss can lie far higher. Over 8 eV ε₁ often grazes zero, so the plasmon can be many eV wide, and another zero could have counted. Its energy hasn't been tested against measurement."], "structure": {"cell": {"a": 4.5, "c": 6.363}, "sites": [["Ta", "1a", 0, 0, 0], ["Nb", "1d", 0.5, 0.5, 0.5], ["Mo", "1b", 0, 0, 0.5], ["Mo", "1c", 0.5, 0.5, 0], ["Mo", "4i", 0, 0.5, 0.2505]], "relaxed_in": "r²SCAN", "starting_structure": "a calculated one from the Open Quantum Materials Database"}, "values": {"unscreened_plasma_energy_of_free_electrons_eV": 7.18, "polarisation_of_plasmon_and_onset": "none, as they are those of the mean ε", "lowest_plasmon_eV": 11.09, "interband_onset_eV": null, "reflectance_percent": {"450 nm": 61, "550 nm": 58, "633 nm": 59, "650 nm": 60}, "permittivity_at_633_nm": {"ε1": -1.9, "ε2": 26}, "interband_ε2": {"0.5 eV": 71, "0.75 eV": 35, "1 eV": 38, "1.25 eV": 37, "1.5 eV": 36, "2 eV": 25, "3 eV": 21, "5 eV": 21}, "plasmonic_quality_−ε1/ε2_at_633_nm": 0.08, "colour_CIELAB": {"L*": 81, "a*": 1, "b*": -2, "C*": 2}, "sunlight_absorbed_by_an_opaque_piece_percent": 33, "daylight_through_a_10_nm_film_percent": 16, "width_of_hyperbolic_range_eV": 0.0, "absorption_of_a_small_sphere_in_water_um2_per_um3": {"400 to 700 nm": 10, "700 to 1350 nm": 3.6}, "mean_interband_ε2_from_800_to_2500_nm": 40}, "ground_state": {"method": "r²SCAN", "program": "dft", "energy_above_hull_meV_per_atom": 9, "magnetic_order": "none"}, "notes_on_the_results": {"notes": ["The mean ε₁ first rises through zero at 2.07 eV, but with an ε₂ of 26 that is too damped to count as a plasmon. The lowest zero that is sharp, or has little loss, is the plasmon at 11.09 eV.", "The mean ε₂ of the transitions between bands is already over 1 at 0.3 eV, the lowest energy that is looked at, so no onset is given. A clear window, in which it stays under 1 just above the plasmon, is looked for only where the plasmon lies under 5 eV.", "The absorption of a small sphere of it in water has no strong, clear peak between 0.5 and 5 eV, but rises to 24 μm² per μm³ by 5 eV. The sphere's plasmon needs ε₁ near −3.5 and a small ε₂."]}, "run_times": {"this_property": ["r²SCAN single point with independent-particle optics (8 atoms, 490 k-points, 245-point k-mesh for the optics, 136 bands, k·p interpolation between the k-points): 85 s on 4 vCPUs (AMD EPYC)."]}}